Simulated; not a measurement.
{"formula": "Cr3Te2S2", "space_group": "C2/m", "property": "plasma frequency and Fermi velocity", "method": {"name": "r²SCAN", "program": "The DFT code and BoltzTraP2 26.3.1", "known_error": "In our tests on 28 metals, its plasma frequencies missed the measured ones by 13% in the median and were mostly too high, most of all in the magnets Fe and FeSn, at 1.7 and 2.6 times the measured."}, "notes": ["BoltzTraP2 interpolated the bands from 1102 irreducible k-points. The sums over the Fermi surface are at 300 K, without spin–orbit coupling. The plasma frequency is Drude's, unscreened. All electrons are taken to have one mean free path λ, which isn't calculated. Correlations that make electrons heavier are left out.", "These are the figures of the magnetic order that is given, and can change much with that order.", "The remaining notes are on the crystal's structure and ground state.", "Without a U, r²SCAN can turn an insulating sulfide or selenide with moments into a metal, as r²SCAN did GaV₄S₈ in our tests, though most such metals had no gap in HSE06 either.", "r²SCAN can give a metal moments that are too large, or that the real one lacks, and can choose the wrong order.", "r²SCAN's large moments on Cr made several metals' volumes over 5% too large in our tests."], "structure": {"cell": {"a": 13.223, "b": 3.803, "c": 6.497, "beta": 112.6}, "sites": [["Cr", "2a", 0, 0, 0], ["Cr", "4i", 0.2627, 0, 0.2233], ["Te", "4i", 0.3734, 0, 0.6893], ["S", "4i", 0.1394, 0, 0.8411]], "relaxed_in": "r²SCAN", "starting_structure": "a calculated one from the Alexandria database"}, "values": {"plasma_frequency_eV": 1.67, "rms_fermi_velocity_1e5_m_per_s": 2.66, "resistivity_times_mean_free_path_1e-16_ohm_m2": 51.9, "lowest_plasma_frequency_eV": 1.25, "highest_plasma_frequency_eV": 1.92, "resistivity_times_mean_free_path_along_best_axis_1e-16_ohm_m2": 40.4, "resistivity_times_mean_free_path_along_worst_axis_1e-16_ohm_m2": 79.6, "spin_polarisation_of_current_percent": 100}, "ground_state": {"method": "r²SCAN", "program": "dft", "energy_above_hull_meV_per_atom": 14, "magnetic_order": "ferromagnetic"}, "notes_on_the_results": {"notes": ["The plasma frequency is 1.92 eV along b, 1.76 at 12° from the normal to the bc plane and 1.25 at 12° from c, with a root mean square of 1.67.", "The resistivity times λ is 40.4 × 10⁻¹⁶ Ω m² along b, 48.7 at 15° from the normal to the bc plane and 79.6 at 15° from c, with a harmonic mean of 51.9.", "The mean plasma frequency is 1.67 eV for the majority spin and 0.00 eV for the minority spin, which add in squares. In these sums the two spins have 0.32 and 0.00 states per eV and atom. With one relaxation time, the current's spin polarisation is 100%, in favour of the majority spin."]}, "run_times": {"this_property": ["r²SCAN single point with band energies, 6 runs (7 atoms, 768 k-points, spin-polarised): from 23 s (bands at 144 k-points) to 35 s (bands at 551 k-points) on 16 vCPUs (AMD EPYC), summing to 2.9 min.", "BoltzTraP2, band interpolation and Boltzmann transport, 3 runs (7 atoms, 5 bands): from 3 s (144 irreducible k-points) to 7 s (1,102 irreducible k-points) on 4 vCPUs (AMD EPYC), summing to 13 s.", "Together these used 48 vCPU-minutes."]}}